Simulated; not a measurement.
{"formula": "NaZn3(H2AsO4)(AsO4)2", "space_group": "C2/c", "property": "band gap", "method": {"name": "HSE06, without phonons or spin–orbit coupling, but for the values that name the coupling", "program": "dft", "known_error": "In our tests on crystals other than halides to which it gave 4 to 6 eV, HSE06 missed 14 measured band gaps by 0.4 eV on average, nearly always too narrow, and 28 edges of absorption by as much, either way."}, "notes": ["HSE06's band edges were sought on its k-mesh, at points where the ground state's bands lie at or near their edges, and where its own levels pointed to a narrower gap. So a place that symmetry doesn't fix is usually taken from those bands, and is only rough.", "Coordinates of k are in the reciprocal axes of the conventional cell."], "values": {"band_gap_eV": 4.61, "gap_type": "indirect", "valence_top_at": "near k = (0.14, 0, −0.52)", "conduction_bottom_at": "Γ", "least_direct_gap_eV": 4.81, "least_direct_gap_at": "Γ", "band_gap_with_spin_orbit_eV": 4.61}, "structure": {"cell": {"a": 12.019, "b": 12.341, "c": 6.763, "beta": 112.65}, "sites": [["Na", "4e", 0, 0.0137, 0.25], ["Zn", "4e", 0, 0.2877, 0.25], ["Zn", "8f", 0.2028, 0.1589, 0.1159], ["H", "8f", 0.1101, 0.482, 0.7952], ["As", "4e", 0, 0.6896, 0.25], ["As", "8f", 0.2219, 0.1157, 0.6151], ["O", "8f", 0.0334, 0.2381, 0.9752], ["O", "8f", 0.1157, 0.3967, 0.7675], ["O", "8f", 0.1299, 0.4086, 0.3332], ["O", "8f", 0.1482, 0.0028, 0.0973], ["O", "8f", 0.1511, 0.1769, 0.374], ["O", "8f", 0.211, 0.1905, 0.8161]], "relaxed_in": "r²SCAN", "starting_structure": "a calculated one from the Materials Cloud three-dimensional crystals database, as copied in the data set Massive Atomic Diversity"}, "ground_state": {"method": "r²SCAN", "program": "dft", "energy_above_hull_meV_per_atom": 0, "band_gap_eV": 3.25, "magnetic_order": "none"}, "notes_on_the_results": {"notes": ["Spin–orbit coupling doesn't change the gap in r²SCAN on this structure, and so is taken not to change HSE06's."]}, "run_times": {"this_property": ["HSE06 single point with band energies (42 atoms, 12 k-points, bands at 4 k-points): 34 s on 16 vCPUs (AMD EPYC).", "r²SCAN+SOC single point with band energies (42 atoms, 24 k-points, with a search for the band edges over many further k-points): 30 s on 16 vCPUs (AMD EPYC).", "Together these used 17 vCPU-minutes.", "Of these, the runs added for a study of the band edges with spin–orbit coupling (methods run: r²SCAN+SOC) used 8.0 vCPU-minutes.", "A calculation may also rest on runs that weren't added for it."]}}